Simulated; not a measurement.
{"formula": "Sr2TiIrO6", "space_group": "C2/m", "property": "a calculation that gave no result", "of": {"calculation": "the vibrations' shifts with pressure"}, "method": {"name": "the vibrations' shifts with pressure, for the crystal as relaxed in r²SCAN", "program": "dft"}, "notes": ["The remaining notes are on the crystal's structure and ground state.", "Without a U, r²SCAN can turn an insulating oxide or halide with moments into a metal.", "r²SCAN can give a metal moments that are too large, or that the real one lacks, and can choose the wrong order."], "caution": "The crystal's structure or ground state is in some doubt; see the notes after the results.", "structure": {"cell": {"a": 9.602, "b": 5.538, "c": 5.563, "beta": 125.4}, "sites": [["Sr", "4i", 0.2498, 0, 0.7505], ["Ti", "2a", 0, 0, 0], ["Ir", "2d", 0, 0.5, 0.5], ["O", "4i", 0.2474, 0, 0.2802], ["O", "8j", 0.0167, 0.2477, 0.7695]], "relaxed_in": "r²SCAN", "starting_structure": "a calculated one, made by putting other elements into a structure from the Materials Project or the Crystallography Open Database and relaxing it with the learned potential PET-OMat"}, "ground_state": {"method": "r²SCAN", "program": "dft", "energy_above_hull_meV_per_atom": 0, "magnetic_order": "ferromagnetic"}, "notes_on_the_results": {"notes": ["No shifts with pressure are given, since the cell shears or folds, by up to 7.6%.", "The remaining notes are on the crystal's structure and ground state.", "The crystal's relaxation began in space group P-1 with 10 atoms in the primitive cell, and ended within 0.03 Å of the higher symmetry of space group C2/m.", "The moments vanish in a run with spin–orbit coupling, so the magnetic order that is given may exist only without it."]}, "run_times": {"this_calculation": ["r²SCAN relaxation in a fixed cell, 9 runs (10 atoms, 9×9×9 k-mesh, spin-polarised): from 55 s (3 steps) to 3.6 min (11 steps) on 16 vCPUs (AMD EPYC), summing to 19 min."]}}